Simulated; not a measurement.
{"material": "amorphous SiO₂/largely crystalline HfO₂ with an oxide layer of 50% B and 50% Mo", "family": "dipole layers between amorphous silica and largely crystalline hafnia", "design": {"dopant": "Mo", "codopant": "B", "share": 50}, "added_cations_1e14_per_cm2": {"B": 3.63, "Mo": 3.63}, "method": "Learned potentials made this structure. NEP89 quenched the two films, and PET-MAD relaxed them, and then, with every mass set to 25 u, melted the middle of the stack at 5000 K, held it at 3200 K for 4.5 ps, cooled it to 1400 K in 9 ps and then to 100 K, and relaxed it. r²SCAN at 500 eV (PAW, Γ point, dipole correction) then relaxed it for up to 12 steps, towards 0.12 eV/Å. Atoms tagged 0 stayed where the potentials put them, and those tagged 2 moved as one body. The undoped stacks' and crystalline oxides' values were calculated beforehand in the DFT code, with the same PAW files. A threshold shift is the vacuum step of a blank, which is the same stack with a layer of HfO₂, less this stack's.", "check_against_measurements": "This method missed its check: for six elements, differences between mean shifts were 0.32 V off, where 0.25 was allowed and predicting no change gives 0.44. That supports a large change's direction, and not its size. The other quantities are unchecked. No measured shift was compared for B. No measured shift was compared for Mo.", "limits": "There is no silicon channel, gate metal or fixed charge, and the layer was put at the interface by hand. The potentials have no explicit long-range electrostatics. PET-MAD's energies favour large dipoles more than r²SCAN's do, so it probably exaggerates differences between layers. The slab's free faces can set its gap. The melt's height is fixed by an assumed volume for each oxide, which the added thickness mostly repeats.", "note": "This is one small glass. Its step scatters from glass to glass by 0.6 to 1.2 V, depending on the layer, so only the mean of many is a prediction. A state's shares are as the DFT code divides it among the atoms, and another division would give other shares.", "zero_of_the_shifts": "The blank only adds HfO₂ to HfO₂, which should shift nothing, yet its vacuum step lies 0.26 ± 0.05 V from that of the stack with no layer, for an unknown cause. So the zero of these shifts is unsure by about that much, and those from the blank were mostly more negative than the measured ones. This layer's mean shift is negative from the blank and positive from the stack with no layer, so the calculation doesn't show which way it moves a threshold.", "threshold_shift_of_all_cells_V": {"mean": -0.224, "standard_error": 0.072, "cells": 122, "mean_from_the_stack_with_no_layer": 0.048}, "r2SCAN": {"vacuum_step_hafnia_less_silica_eV": -3.271, "slab_gap_eV": 1.814, "highest_filled_state_shares": {"O": 0.95, "Si": 0.05, "Hf": 0.0, "Mo": 0.0, "B": 0.0}, "lowest_empty_state_shares": {"O": 0.4, "Si": 0.01, "Hf": 0.03, "Mo": 0.55, "B": 0.01}, "threshold_shift_V": 2.169, "largest_force_left_eV_per_angstrom": 0.106, "dopants": {"B": {"effective_coordination_number": 2.97, "oxygen_bond_angstrom": 1.368, "share_of_its_oxygens_on_Si": 0.2, "share_of_its_oxygens_on_Hf": 0.4}, "Mo": {"effective_coordination_number": 3.88, "oxygen_bond_angstrom": 1.779, "share_of_its_oxygens_on_Si": 0.18, "share_of_its_oxygens_on_Hf": 0.41}}, "Si_O_Si_bridges": 45, "oxygens_on_one_Si": 7, "O_O_bonds": 0}, "structure_from_the_learned_potentials": {"cell_angstrom": [10.5, 10.5, 30.0], "elements": "O Si O Si O O Si Si O Si O Si O O O O Si O O O O Si Si O O O Si O O O O O Si O O O O Si O O O O Si O O Si Si Si O O O Si O O Si O O O O O O Si Si O O O O O Si Si Si Si O O O O O Hf O Hf O Hf O O O O Hf O O O Hf O O O Hf Hf O O O O O Hf O O O Hf O O O O O Hf Hf Hf Hf Hf Hf O O Hf O O O O Hf Hf O Hf O O Hf O Hf O O O O Hf Hf Hf O O O O O O O O Mo O O Mo O O O O B O Mo O O B O B O B Mo O O O", "tags": "11000111100000111010100001100110101010001001010000001100100111111111110012121112111122121221121111122122122212211212212221221212222211112212121111111111111111111111111111", "positions_angstrom": [[1.98, 8.867, 13.459], [6.901, 2.297, 11.356], [5.775, 4.204, 5.699], [0.482, 7.724, 6.343], [7.397, 4.171, 7.709], [2.827, 3.667, 10.12], [5.544, 10.293, 11.061], [0.935, 8.237, 12.342], [6.759, 3.617, 12.289], [7.151, 4.893, 6.263], [1.87, 5.605, 8.578], [2.647, 4.184, 8.588], [4.549, 8.046, 6.601], [10.038, 4.964, 7.574], [6.908, 2.689, 9.786], [7.291, 7.795, 10.032], [5.867, 6.946, 10.034], [0.224, 9.252, 5.798], [4.399, 7.614, 10.401], [6.677, 8.81, 7.714], [5.662, 1.3, 11.651], [1.114, 0.074, 6.251], [10.056, 5.0, 5.943], [2.691, 8.866, 8.504], [0.391, 0.531, 7.619], [1.166, 4.609, 11.97], [2.617, 4.043, 11.685], [0.072, 7.45, 7.918], [1.223, 1.496, 5.47], [10.179, 5.996, 10.053], [0.35, 1.681, 12.289], [8.544, 4.627, 5.439], [3.198, 8.736, 10.089], [0.797, 4.043, 5.463], [2.737, 2.761, 12.717], [3.434, 2.932, 5.754], [6.691, 10.224, 9.884], [5.918, 7.465, 7.232], [4.088, 4.281, 7.853], [10.306, 6.548, 5.461], [10.078, 9.132, 12.883], [8.363, 1.619, 7.804], [0.286, 5.98, 8.599], [9.669, 3.71, 10.988], [2.669, 10.062, 6.304], [7.149, 5.18, 12.144], [9.507, 0.617, 8.426], [7.537, 9.067, 9.059], [5.611, 6.534, 8.524], [2.092, 7.518, 6.291], [8.942, 9.605, 8.531], [4.738, 3.371, 6.657], [8.291, 1.59, 11.767], [9.964, 1.25, 9.849], [7.131, 2.637, 8.194], [1.788, 3.089, 7.716], [8.688, 5.564, 12.279], [5.706, 2.26, 7.427], [6.842, 6.506, 6.295], [7.852, 8.178, 14.289], [4.017, 10.096, 10.497], [9.722, 2.127, 11.196], [4.558, 5.76, 13.31], [6.307, 5.65, 10.844], [3.622, 2.38, 16.117], [0.344, 6.77, 12.35], [5.856, 9.207, 12.233], [1.826, 8.498, 10.954], [1.462, 2.01, 13.386], [10.209, 5.325, 11.551], [1.808, 2.898, 6.079], [3.081, 8.616, 6.938], [0.213, 10.481, 18.889], [2.043, 9.013, 24.558], [9.343, 2.608, 20.046], [5.544, 9.011, 24.553], [4.777, 7.945, 18.686], [0.334, 6.795, 20.326], [7.744, 0.401, 18.576], [3.794, 2.614, 24.12], [1.773, 2.598, 20.228], [3.646, 1.36, 20.303], [6.777, 1.094, 16.521], [3.787, 5.719, 18.664], [3.797, 4.083, 22.729], [7.296, 4.082, 22.738], [5.605, 4.452, 18.975], [2.052, 6.57, 24.502], [0.328, 7.942, 18.602], [0.293, 4.086, 22.741], [7.293, 2.609, 24.124], [5.15, 7.421, 16.046], [5.564, 0.691, 20.726], [9.043, 6.569, 24.509], [4.048, 7.006, 20.507], [0.258, 1.248, 20.472], [3.318, 0.301, 18.732], [9.09, 7.943, 20.363], [2.152, 5.474, 20.876], [2.047, 3.762, 24.549], [7.298, 1.357, 22.538], [5.857, 8.36, 13.983], [3.802, 6.611, 22.543], [0.286, 1.36, 22.543], [10.492, 1.399, 16.733], [5.546, 5.2, 23.026], [0.291, 9.332, 22.744], [7.297, 6.61, 22.547], [2.801, 5.91, 16.247], [3.792, 9.331, 22.737], [9.042, 3.761, 24.557], [8.892, 4.324, 19.13], [2.228, 4.266, 19.248], [3.795, 7.862, 24.13], [1.936, 9.385, 18.876], [0.294, 7.865, 24.137], [9.044, 5.202, 23.033], [2.004, 0.102, 20.905], [5.545, 1.318, 24.49], [7.294, 7.862, 24.134], [3.793, 1.356, 22.538], [9.001, 0.186, 20.938], [7.296, 9.329, 22.739], [5.545, 6.567, 24.503], [9.153, 9.118, 18.497], [0.292, 2.614, 24.127], [6.997, 3.121, 19.456], [5.545, 10.445, 23.02], [0.296, 6.612, 22.552], [9.042, 9.013, 24.561], [2.042, 10.449, 23.026], [5.541, 3.759, 24.55], [7.31, 6.982, 20.482], [2.235, 7.961, 20.277], [4.088, 3.176, 19.427], [8.992, 5.443, 20.873], [2.042, 1.322, 24.494], [9.042, 10.449, 23.027], [7.435, 1.378, 20.386], [2.047, 5.202, 23.027], [1.964, 0.662, 14.12], [9.04, 1.318, 24.5], [5.766, 9.863, 17.721], [5.499, 5.415, 20.795], [7.321, 5.637, 18.85], [7.145, 8.324, 18.833], [0.779, 3.005, 14.581], [4.316, 4.592, 14.478], [3.737, 7.091, 17.024], [1.626, 3.526, 17.405], [6.225, 5.936, 13.317], [0.28, 2.997, 16.366], [5.73, 10.116, 14.906], [5.89, 2.007, 14.619], [0.313, 5.155, 19.092], [8.964, 9.046, 16.564], [1.519, 9.864, 14.27], [2.66, 8.509, 17.145], [9.248, 9.338, 14.607], [4.171, 7.252, 13.654], [3.812, 5.089, 12.065], [6.775, 0.268, 17.595], [9.376, 3.897, 17.085], [6.164, 0.792, 15.314], [5.678, 4.059, 16.924], [5.9, 8.715, 18.433], [4.909, 3.258, 15.522], [0.576, 9.572, 15.224], [8.6, 0.38, 14.455], [5.643, 7.991, 21.038]]}, "structure_after_r2SCAN": {"cell_angstrom": [10.5, 10.5, 30.0], "elements": "O Si O Si O O Si Si O Si O Si O O O O Si O O O O Si Si O O O Si O O O O O Si O O O O Si O O O O Si O O Si Si Si O O O Si O O Si O O O O O O Si Si O O O O O Si Si Si Si O O O O O Hf O Hf O Hf O O O O Hf O O O Hf O O O Hf Hf O O O O O Hf O O O Hf O O O O O Hf Hf Hf Hf Hf Hf O O Hf O O O O Hf Hf O Hf O O Hf O Hf O O O O Hf Hf Hf O O O O O O O O Mo O O Mo O O O O B O Mo O O B O B O B Mo O O O", "tags": "11000111100000111010100001100110101010001001010000001100100111111111110012121112111122121221121111122122122212211212212221221212222211112212121111111111111111111111111111", "positions_angstrom": [[2.106, 8.752, 13.359], [6.924, 2.273, 11.364], [5.775, 4.204, 5.699], [0.482, 7.724, 6.343], [7.397, 4.171, 7.709], [2.838, 3.679, 10.121], [5.565, 10.271, 11.074], [1.016, 8.153, 12.281], [6.759, 3.606, 12.295], [7.151, 4.893, 6.263], [1.87, 5.605, 8.578], [2.647, 4.184, 8.588], [4.549, 8.046, 6.601], [10.038, 4.964, 7.574], [6.935, 2.67, 9.798], [7.303, 7.789, 10.032], [5.887, 6.932, 10.023], [0.224, 9.252, 5.798], [4.422, 7.588, 10.417], [6.677, 8.81, 7.714], [5.69, 1.272, 11.684], [1.114, 0.074, 6.251], [10.056, 5.0, 5.943], [2.691, 8.866, 8.504], [0.391, 0.531, 7.619], [1.179, 4.533, 12.026], [2.642, 4.032, 11.683], [0.072, 7.45, 7.918], [1.223, 1.496, 5.47], [10.19, 5.958, 10.06], [0.4, 1.626, 12.285], [8.544, 4.627, 5.439], [3.228, 8.71, 10.064], [0.797, 4.043, 5.463], [2.829, 2.713, 12.654], [3.434, 2.932, 5.754], [6.7, 10.219, 9.895], [5.918, 7.465, 7.232], [4.088, 4.281, 7.853], [10.306, 6.548, 5.461], [10.191, 9.072, 12.852], [8.363, 1.619, 7.804], [0.286, 5.98, 8.599], [9.711, 3.666, 10.989], [2.669, 10.062, 6.304], [7.188, 5.152, 12.085], [9.507, 0.617, 8.426], [7.537, 9.067, 9.059], [5.611, 6.534, 8.524], [2.092, 7.518, 6.291], [8.942, 9.605, 8.531], [4.738, 3.371, 6.657], [8.317, 1.591, 11.814], [9.959, 1.213, 9.865], [7.131, 2.637, 8.194], [1.788, 3.089, 7.716], [8.725, 5.511, 12.277], [5.706, 2.26, 7.427], [6.842, 6.506, 6.295], [7.991, 8.102, 14.293], [4.039, 10.063, 10.518], [9.752, 2.086, 11.208], [4.622, 5.74, 13.301], [6.345, 5.607, 10.788], [3.837, 2.258, 15.985], [0.392, 6.707, 12.342], [5.908, 9.166, 12.231], [1.84, 8.438, 10.884], [1.585, 1.91, 13.312], [10.243, 5.267, 11.544], [1.808, 2.898, 6.079], [3.081, 8.616, 6.938], [0.68, 10.284, 18.796], [2.503, 8.744, 24.494], [9.781, 2.352, 19.99], [6.003, 8.742, 24.49], [5.295, 7.572, 18.624], [0.794, 6.55, 20.259], [8.125, 0.143, 18.523], [4.254, 2.345, 24.056], [2.241, 2.351, 20.243], [4.099, 1.109, 20.236], [7.053, 0.899, 16.54], [4.19, 5.437, 18.65], [4.256, 3.814, 22.665], [7.755, 3.813, 22.674], [6.037, 4.183, 18.896], [2.512, 6.301, 24.439], [0.76, 7.732, 18.56], [0.753, 3.817, 22.678], [7.753, 2.34, 24.061], [5.516, 7.046, 15.991], [6.016, 0.445, 20.678], [9.503, 6.3, 24.446], [4.508, 6.735, 20.453], [0.711, 1.01, 20.402], [3.788, 0.047, 18.674], [9.548, 7.68, 20.342], [2.582, 5.193, 20.82], [2.507, 3.493, 24.486], [7.757, 1.088, 22.475], [5.996, 8.271, 13.941], [4.262, 6.342, 22.48], [0.746, 1.091, 22.48], [10.555, 1.152, 16.644], [6.006, 4.932, 22.962], [0.751, 9.063, 22.68], [7.756, 6.341, 22.484], [3.14, 5.581, 16.315], [4.252, 9.062, 22.674], [9.501, 3.492, 24.494], [9.316, 4.077, 19.086], [2.638, 3.98, 19.174], [4.255, 7.594, 24.067], [2.379, 9.153, 18.833], [0.753, 7.596, 24.074], [9.503, 4.933, 22.97], [2.448, -0.169, 20.838], [6.005, 1.049, 24.426], [7.754, 7.593, 24.07], [4.252, 1.088, 22.474], [9.463, -0.075, 20.863], [7.756, 9.06, 22.676], [6.005, 6.298, 24.44], [9.585, 8.908, 18.45], [0.752, 2.345, 24.064], [7.427, 2.862, 19.392], [6.004, 10.176, 22.957], [0.755, 6.343, 22.488], [9.501, 8.744, 24.498], [2.502, 10.18, 22.963], [6.001, 3.49, 24.487], [7.77, 6.718, 20.423], [2.695, 7.696, 20.213], [4.524, 2.911, 19.36], [9.437, 5.179, 20.83], [2.502, 1.053, 24.431], [9.502, 10.18, 22.964], [7.886, 1.121, 20.312], [2.506, 4.933, 22.964], [2.127, 0.553, 13.995], [9.5, 1.05, 24.437], [6.214, 9.509, 17.627], [5.942, 5.147, 20.738], [7.753, 5.373, 18.803], [7.628, 8.04, 18.781], [0.985, 2.859, 14.588], [4.562, 4.474, 14.384], [4.139, 6.77, 17.014], [1.87, 3.063, 17.486], [6.28, 5.985, 13.223], [0.517, 2.728, 16.359], [5.902, 9.993, 14.931], [6.196, 1.872, 14.641], [0.745, 4.932, 19.028], [9.277, 8.856, 16.555], [1.682, 9.756, 14.177], [3.117, 8.228, 17.145], [9.425, 9.217, 14.582], [4.245, 7.199, 13.784], [3.795, 5.125, 12.083], [7.151, -0.006, 17.539], [9.674, 3.722, 17.055], [6.408, 0.643, 15.335], [5.924, 3.886, 16.852], [6.382, 8.38, 18.352], [5.141, 3.133, 15.418], [0.772, 9.468, 15.154], [8.77, 0.261, 14.502], [6.096, 7.734, 20.988]]}, "run_times": ["melt and quench of 2 cells with the learned potential PET-MAD, 64 runs (170 atoms): 2,168 to 5,358 s each on 4 vCPUs (AMD EPYC, Intel Xeon).", "r²SCAN relaxation, 128 runs (170 atoms): 112 to 1,341 s each on 16 vCPUs (AMD EPYC, Intel Xeon).", "HSE06 single point, 4 runs (170 atoms): 652 to 922 s each on 16 vCPUs (AMD EPYC, Intel Xeon)."]}